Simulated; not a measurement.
{"formula": "HfMnNi6", "space_group": "P6_3/mmc", "property": "orbital make-up of the electronic states", "method": {"name": "r²SCAN, with Löwdin's projections of the states", "program": "our DFT code", "known_error": "In our tests on 61 crystals, our DFT code and VASP agreed within 0.05 eV on a centre and 1 point on a share nine times in ten, but another choice of orbitals often changes a share by 10 to 60% of itself, and typically moves a centre by 0.1 eV, or by 0.3 for an early metal's d and 0.7 for a metal's p."}, "notes": ["Our DFT code projects the states on free atoms' orbitals, made orthogonal by Löwdin's method, and our own script averages over energy, so counts and shares are approximate.", "A shell's centre is the mean energy of the middle 80% of its filled states, over all its element's atoms, and its marks are the means around their 10% and 90% points. Its count includes its share of the bonds, so a formally empty shell has one too.", "Energies are from the Fermi level, and states are counted down to −12 eV, or −17 for Hf 5d. A shell may have gaps between its marks, so its centre is a mean and needn't be a level. Weight in a distant band can pull a mark far out, and the centre too.", "Densities of states are of both spins, and are converged to about 5%, except beside narrow peaks and in dips. Those at the Fermi level are averaged over about 0.1 eV, so beside a steep edge they take in its tail.", "The rest of the states lies in shells that aren't named, such as most elements' outer s, or in no orbital, as between the atoms. Most metals' empty p shells aren't projected on, so their neighbours' counts and shares take in part of that weight.", "These states are calculated without spin–orbit coupling, which would split Hf 5d.", "The remaining notes are on the crystal's structure and ground state.", "r²SCAN can give a metal moments that are too large, or that the real one lacks, and can choose the wrong order."], "values": {"filled_shells": {"Hf 5d": {"electrons_per_atom": 3.4, "centre_eV": -3.19, "lower_mark_eV": -5.0, "upper_mark_eV": -1.0}, "Mn 3d": {"electrons_per_atom": 5.6, "centre_eV": -2.77, "lower_mark_eV": -4.5, "upper_mark_eV": -0.8}, "Ni 3d": {"electrons_per_atom": 8.8, "centre_eV": -2.05, "lower_mark_eV": -3.8, "upper_mark_eV": -0.8}}, "states_at_the_fermi_level_per_eV_per_atom": 0.67, "mean_states_per_eV_per_atom_in_ranges_from_the_fermi_level": {"−1.5 to 0 eV": 1.81, "−0.3 to 0 eV": 0.72, "0 to 0.3 eV": 0.68, "0 to 1.5 eV": 0.45}, "shares_at_the_fermi_level_percent": {"Ni 3d": 75, "Mn 3d": 7, "Hf 5d": 5, "the rest": 13}, "states_at_the_fermi_level_per_eV_per_atom_of_its_element": {"Hf 5d": 0.26, "Mn 3d": 0.39, "Ni 3d": 0.67}}, "structure": {"cell": {"a": 5.148, "c": 8.32}, "sites": [["Hf", "2a", 0, 0, 0], ["Mn", "2c", "1/3", "2/3", 0.25], ["Ni", "6g", 0.5, 0, 0], ["Ni", "6h", 0.8224, 0.6448, 0.25]], "relaxed_in": "r²SCAN", "starting_structure": "a calculated one, made by putting other elements into a structure from the Materials Project or the Crystallography Open Database and relaxing it with the learned potential PET-OMat"}, "ground_state": {"method": "r²SCAN", "program": "our DFT code", "energy_above_hull_meV_per_atom": 58, "magnetic_order": "ferromagnetic"}, "notes_on_the_results": {"notes": ["Within 1.5 eV of the Fermi level the density of states, per eV and atom and averaged over about 0.1 eV, is highest (2.79) at −1.25 eV. Within 1.5 eV of the Fermi level it is lowest (0.17) at +0.55 eV."]}, "run_times": {"this_property": ["Our DFT code, r²SCAN single point with density of states (16 atoms, 320 k-points, 1,800-point k-mesh for the density of states, spin-polarised): 41 s on 16 vCPUs (AMD EPYC)."]}}